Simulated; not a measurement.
{"formula": "Ta2V4Ga3N3", "space_group": "C2/c", "property": "electric field gradients and quadrupole couplings", "method": {"name": "r²SCAN", "program": "dft", "known_error": "In our tests on 74 crystals, none a known magnet or with a U, 83 quadrupole couplings lay typically 10% from the measured ones, but small ones can be far off, and in four salts with nearly degenerate d orbitals Fe's Mössbauer splittings were mostly 1.6 to 3 times too large."}, "notes": ["The gradients are for atoms at rest. Vzz is the tensor's principal value of largest size. A coupling is the size of eQVzz/h, for the isotope's tabulated quadrupole moment Q (Stone, IAEA, INDC(NDS)-0833, 2021). A site's number counts its element's sites in the structure's order.", "Spin–orbit coupling is left out, which can move the gradients at and beside Ta. In our tests it moved some heavy elements' by next to nothing, and Bi's in Bi₂Se₃ by over half.", "The gradients are those of the magnetic state, whose order, uneven filling of the orbitals or slight distortion can give a site a gradient or an asymmetry that the structure's symmetry forbids. Where it makes a site's atoms differ, the largest is given. An NQR line leaves out the hyperfine field of that order, which would split it."], "caution": "Some of these results are doubtful; see the notes after them.", "structure": {"cell": {"a": 8.977, "b": 5.185, "c": 13.1, "beta": 103.3}, "sites": [["Ta", "8f", 0.0512, 0.0848, 0.899], ["V", "8f", 0.1106, 0.4204, 0.0807], ["V", "8f", 0.2212, 0.415, 0.4192], ["Ga", "4e", 0, 0.5251, 0.25], ["Ga", "8f", 0.195, 0.1121, 0.2491], ["N", "4c", 0.25, 0.25, 0], ["N", "8f", 0.0806, 0.2416, 0.5]], "relaxed_in": "r²SCAN", "starting_structure": "a calculated one from the Open Quantum Materials Database"}, "values": {"sites": {"Ta": {"Vzz_1e21_V_per_m2": 2.77, "asymmetry": 0.8, "isotope": "181Ta", "quadrupole_coupling_size_MHz": 213, "highest_NQR_line_MHz": 42.4}, "V1": {"Vzz_1e21_V_per_m2": -0.66, "asymmetry": 0.22, "isotope": "51V", "quadrupole_coupling_size_MHz": 0.831, "highest_NQR_line_MHz": 0.177}, "V2": {"Vzz_1e21_V_per_m2": -0.66, "asymmetry": 0.06, "isotope": "51V", "quadrupole_coupling_size_MHz": 0.834, "highest_NQR_line_MHz": 0.179}, "Ga1": {"Vzz_1e21_V_per_m2": -12.3, "asymmetry": 0.28, "Vzz_axis": "at 36° to its shortest bond (to V)", "isotope": "69Ga", "quadrupole_coupling_size_MHz": 51.0, "highest_NQR_line_MHz": 25.8}, "Ga2": {"Vzz_1e21_V_per_m2": -12.4, "asymmetry": 0.28, "Vzz_axis": "at 36° to its shortest bond (to V)", "isotope": "69Ga", "quadrupole_coupling_size_MHz": 51.1, "highest_NQR_line_MHz": 25.9}, "N1": {"Vzz_1e21_V_per_m2": 0.77, "asymmetry": 0.2, "isotope": "14N", "quadrupole_coupling_size_MHz": 0.378, "highest_NQR_line_MHz": 0.302}, "N2": {"Vzz_1e21_V_per_m2": 0.25, "asymmetry": 0.89, "isotope": "14N", "quadrupole_coupling_size_MHz": 0.122, "highest_NQR_line_MHz": 0.119}}}, "ground_state": {"method": "r²SCAN", "program": "dft", "energy_above_hull_meV_per_atom": 52, "magnetic_order": "antiferromagnetic"}, "notes_on_the_results": {"notes": ["By Löwdin's projections, Ga1's p orbital along the axis of Vzz holds 1.05 electrons, and the two across it 0.71 each on average; Ga2's p orbital along the axis of Vzz holds 1.05 electrons, and the two across it 0.70 each on average. These counts move charge from anions to cations, so they compare only between sites with like neighbours, and to about 0.03 electron. In our tests such counts followed large changes of a gradient, but not always those of about 10%.", "At Ta, V1, V2, N1 and N2, a coarser mesh of k-points may change the gradient by up to a quarter, or by 0.04 × 10²¹ V/m² where it is small.", "Where the asymmetry is near 1, Vzz's sign and axis say little.", "The remaining notes are on the crystal's structure and ground state.", "Only some starts reach its moments, and DFT often gives such a metal moments that the real one lacks, so this one's may not be real."]}, "run_times": {"this_property": ["r²SCAN single point with electric field gradients, 2 runs (24 atoms, spin-polarised): 5.3 min (300 k-points) and 9.9 min (676 k-points) on 16 vCPUs (Intel Xeon).", "r²SCAN single point (24 atoms, 300 k-points, spin-polarised): 6.5 min on 16 vCPUs (Intel Xeon).", "Together these used 5.8 vCPU-hours."]}}